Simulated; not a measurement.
{"fragment": "SiI", "formula": "SiI", "face": "NiSi(111)", "about": "Part of a network of reactions for the thermal atomic layer deposition of NiSi on itself. The slab was cut from the crystal at rev-vdW-DF2's lattice (a = 5.156, b = 3.364, c = 5.600 Å), and is 8.2 Å thick, with its lowest 57% of atoms held and Ni and Si outermost. In rev-vdW-DF2 it had the lowest surface energy, by only 1 to 3%, of 39 endings of 9 low-index faces that aren't polar, each in its smallest cell, at chemical potentials midway between those of the film's equilibria with its two neighbouring solids. In rev-vdW-DF2's tests of this slab with Cl, CO and an adatom, a finer k-mesh than the energies' moved an energy of adsorption by up to 0.01 eV (0.8%), a wider cell (where the site was the same) by 0.009 eV (0.7%), and more held layers by 0.03 eV (2.3%), where the percentages are of those energies' mean size.", "method": "Plane-wave PAW DFT. rev-vdW-DF2 made the structures and vibrations, from starts that learned potentials proposed, and r²SCAN+rVV10, optB88-vdW and RPBE are single points on those structures. optB88-vdW is close kin to rev-vdW-DF2, so their agreement shows little, and RPBE has no dispersion, so it binds large fragments too weakly. A star marks what is adsorbed. Each fragment is alone in its cell on a clean face, where a film that grows is crowded and rough. Energies are electronic, with no zero-point energy unless they say so. The slab is Ni42Si48, with its lowest 51 atoms held, in a cell of 1.16 nm² by 25 Å, with a dipole correction. Its k-mesh is 2×2 shifted for structures and 3×3 shifted for energies, which are extrapolated from a Gaussian smearing of 0.2 eV. Each energy had a search for lower electronic states. rev-vdW-DF2's also tested for a magnet, and the other methods have spin only where it found one. Free molecules and solids were relaxed in rev-vdW-DF2 too, in cells and meshes of their own, and each method has one cutoff for them and the slab. Atoms count as bonded within 1.22 times the sum of their covalent radii plus 0.1 Å, and hollows of different stacking aren't told apart. Wavenumbers are with the slab held still, so by the reduced mass the stretch of a bond to one of its atoms is too low, by up to about half where that atom is much the lighter.", "search": "The learned potential PET-MAD relaxed 40 starts, which were made by docking it at random sites. It then tried 16 changes to the lowest. Another learned potential relaxed 48 more starts. DFT relaxed 5 of the proposed structures.", "known_errors": ["Against 9 binding energies of H, O and small molecules on Ru, Rh and Ir, derived from measurements, the mean absolute error was 0.33 eV (29% of the mean size) in rev-vdW-DF2, 0.49 (43%) in r²SCAN+rVV10, 0.33 (29%) in optB88-vdW and 0.29 (25%) in RPBE. In rev-vdW-DF2, all of them were too strong. RPBE's error is mostly that of NH₃ and two alkanes, which it binds too weakly or not at all. In rev-vdW-DF2, 7 differences between them of over 0.2 eV (0.61 on average) were 25% off, and 100% had the right sign. So rev-vdW-DF2 missed our pass mark (0.2 eV and 25%, with differences under 50% off and 85% right in sign). Trends between faces are barely tested. No measured case had a halogen, a precursor or a large ligand, or was on Mo or a compound.", "A random 75 early fragments were searched again, about three times as hard and from another seed. In rev-vdW-DF2 that found a state over 0.1 eV lower (3% of a mean formation energy) in 6 of them, by at most 0.8 eV. The larger ones among them had had about 50 to 65 starts on PET-MAD, where later ones have 112."], "first_starts_that_became_something_else_on_PET-MAD": {"I* + Si*": 15}, "formation_energy_eV": {"reaction": "SiH4(g) + HI(g) → SiI* + 2.5 H2(g)", "rev-vdW-DF2": -2.0, "r²SCAN+rVV10": -2.19, "optB88-vdW": -1.89, "RPBE": -1.47, "range": "0.72 eV, 38% of their mean size (0.30 eV without RPBE)", "signs": "agree"}, "in_rev-vdW-DF2": {"bonded": "Si to 2 Ni and 3 Si", "bonds_to_the_slab_Å": {"Si1–Si(s)": [2.38, 2.41, 2.42], "Si1–Ni(s)": [2.52, 2.6]}, "own_bonds_Å": {"Si1–I2": 2.51}, "bader_charge_e": -0.08, "bader_charges_e": {"Si1": 0.34, "I2": -0.42}, "work_function_eV": {"clean": 4.92, "with_it": 5.07}, "d_band_centre_of_the_bonded_atoms_when_clean_eV": -2.1, "largest_move_of_a_slab_atom_Å": 0.26, "wavenumbers_cm-1": "27 34 88 250 282 362", "poses_and_their_eV_above_it_on_the_structures_mesh": [["Si to 2 Ni and 3 Si", 0.0], ["Si to 3 Ni and 3 Si; I to 1 Si", 0.35], ["Si to 1 Ni and 3 Si", 0.39]], "structure_Å": "Si1 0.00 0.00 0.66; I2 0.00 1.13 2.90; Ni(s) 1.28 0.85 -1.34; Si(s) -0.77 1.83 -0.72; Si(s) -1.07 -1.95 -0.19; Ni(s) -2.45 0.08 -0.24; Si(s) 2.17 -0.88 0.06"}, "run_times": ["a search for a fragment's poses with the learned potential PET-MAD (92 atoms): 190 s on 16 vCPUs (AMD EPYC).", "relaxations with a learned potential, and not DFT (92 atoms): 5 s on one shared H100.", "rev-vdW-DF2 relaxation of a slab, 6 runs (90 to 92 atoms): 40 to 156 s each on 16 vCPUs (AMD EPYC, Intel Xeon).", "rev-vdW-DF2 single point on a slab, with a search for lower electronic states, 3 runs (90 to 92 atoms): 27 to 1,112 s each on 16 vCPUs (AMD EPYC, Intel Xeon).", "r²SCAN+rVV10 single point on a slab, with a search for lower electronic states, 2 runs (90 to 92 atoms): 126 to 320 s each on 16 vCPUs (AMD EPYC, Intel Xeon).", "optB88-vdW single point on a slab, with a search for lower electronic states, 2 runs (90 to 92 atoms): 44 to 68 s each on 16 vCPUs (AMD EPYC, Intel Xeon).", "RPBE single point on a slab, with a search for lower electronic states, 2 runs (90 to 92 atoms): 29 to 78 s each on 16 vCPUs (AMD EPYC, Intel Xeon).", "rev-vdW-DF2 force constants of an adsorbate by finite differences in the DFT code (92 atoms): 212 s on 16 vCPUs (AMD EPYC)."]}